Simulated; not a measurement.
{"formula": "Sr3P", "space_group": "R-3m", "property": "magnetic ground state among collinear orders", "method": {"name": "r²SCAN+rVV10", "program": "dft", "known_error": "On metals with no moment on V to Ni or in an f shell in our tests, it told rightly whether a magnet has a net moment or is an antiferromagnet in 4 of 7, gave moments to 7 of 18 that have no magnetic order, and made weak magnets' moments several times too large. Its competing phases and elements may have used any of our builds. Put on one zero, their energies agreed within 0.13 meV per atom in nine of ten, but about one magnetic run in fifty ended in another state."}, "notes": ["The moments are spins alone, and a site's is that within a sphere whose radius is about 0.4 of its atom's shortest bond.", "A label such as Sr1 counts that element's sites, in the structure's order."], "caution": "Some of these results are doubtful; see the notes after them.", "structure": {"cell": {"a": 4.428, "c": 32.376}, "sites": [["Sr", "3a", 0, 0, 0], ["Sr", "6c", 0, 0, 0.2149], ["P", "3b", 0, 0, 0.5]], "relaxed_in": "r²SCAN+rVV10", "starting_structure": "a calculated one from the Alexandria database"}, "values": {"magnetic_order": "ferromagnetic", "kind_of_order_is_decided_in_this_method": false, "net_moment_μB_per_formula_unit": 0.76, "magnetisation_T": 0.048, "site_moments_μB": {"Sr1": 0.05, "Sr2": 0.03, "P": 0.06}, "spin_polarisation_at_fermi_level_percent": -24, "list_of_orders": [{"order": "parallel spins", "energy_meV_per_magnetic_atom": 0}, {"order": "no moments", "energy_meV_per_magnetic_atom": 10.7}]}, "ground_state": {"method": "r²SCAN+rVV10", "program": "dft", "energy_above_hull_meV_per_atom": 75}, "notes_on_the_results": {"notes": ["By their coarse meshes of k-points, the list's energies can be several meV off.", "The polarisation is averaged over about 0.1 eV, and is negative since it favours the minority spin.", "The magnetic order is undecided, since no order with opposed spins was tried. The values are for parallel spins. DFT often gives a metal weak moments that the real one lacks, so this one's may not be real.", "This is the lowest state found from two collinear starts. The list's distances and energies, per Sr or P atom, are from rougher runs with fewer k-points, on the structure relaxed from parallel spins. With the two compared states relaxed and with the full k-points, the best other state lies 8.4 meV per Sr or P atom higher. Most of the moment lies outside the spheres of the atoms that count as magnetic, so these energies aren't couplings between those atoms' spins."]}}